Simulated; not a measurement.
{"material": "amorphous SiO₂/largely crystalline HfO₂ with an oxide layer of 50% Eu and 50% Lu, at 10.9×10¹⁴ cations/cm²", "family": "thinner and thicker dipole layers between amorphous silica and largely crystalline hafnia", "design": {"dopant": "Eu", "codopant": "Lu", "share": 50, "cations": 12}, "added_cations_1e14_per_cm2": {"Eu": 5.44, "Lu": 5.44}, "method": "Learned potentials made this structure. NEP89 quenched the two films, and PET-MAD relaxed them, and then, with every mass set to 25 u, melted the middle of the stack at 5000 K, held it at 3200 K for 4.5 ps, cooled it to 1400 K in 9 ps and then to 100 K, and relaxed it. r²SCAN in VASP at 420 eV (PAW, Γ point, dipole correction) then relaxed it for up to 12 steps, towards 0.12 eV/Å. Atoms tagged 0 stayed where the potentials put them, and those tagged 2 moved as one body. A threshold shift is the vacuum step of a blank, which is the same stack with a layer of HfO₂, less this stack's. The learned potential is poor for open 4f shells, so it melted Y in place of Eu, and only the DFT relaxation tells the two apart. There Eu is trivalent, with its 4f electrons held in the core, so their levels are left out of the gap. Our DFT code has no PAW file of Eu, Gd or Yb with 4f in the core, so VASP calculated these cells. The undoped ones are our DFT code's. The blank's layer has as many cations as this one. What HSE06 adds to the blank is taken from a blank with eight. No cell was tested for whether bonds still join the silica to the hafnia.", "check_against_measurements": "At this dose the method failed its check. With La, Al and Y, mean shifts from the blank were 0.37 V off, where predicting no shift gives 0.29, though the three came out in the measured order. From the stack with no layer, which wasn't the check's zero, they were 0.20 V off. The measured values were interpolated or scaled from other doses, and the other elements and quantities are unchecked at this one. No measured shift was compared for Eu. No measured shift was compared for Lu.", "limits": "There is no silicon channel, gate metal or fixed charge, and the layer was put at the interface by hand. The potentials have no explicit long-range electrostatics. PET-MAD's energies favour large dipoles more than r²SCAN's do, so it probably exaggerates differences between layers. The slab's free faces can set its gap. The melt's height is fixed by an assumed volume for each oxide, which the added thickness mostly repeats.", "note": "This is one small glass. Its step scatters from glass to glass by 0.6 to 1.2 V, depending on the layer, so only the mean of many is a prediction. A state's shares are of its weight inside VASP's PAW spheres, and another division would give other shares.", "zero_of_the_shifts": "The blank only adds HfO₂ to HfO₂, which should shift nothing, yet its vacuum step lies 0.41 ± 0.05 V from that of the stack with no layer, for an unknown cause. So the zero of these shifts is unsure by about that much, and those from the blank were mostly more negative than the measured ones.", "threshold_shift_of_all_cells_V": {"mean": -0.545, "standard_error": 0.083, "cells": 128, "mean_from_the_stack_with_no_layer": -0.135}, "r2SCAN": {"vacuum_step_hafnia_less_silica_eV": -1.615, "slab_gap_eV": 3.838, "highest_filled_state_shares": {"Si": 0.0, "O": 0.89, "Hf": 0.01, "Lu": 0.02, "Eu": 0.07}, "lowest_empty_state_shares": {"Si": 0.0, "O": 0.16, "Hf": 0.84, "Lu": 0.0, "Eu": 0.0}, "threshold_shift_V": -0.356, "largest_force_left_eV_per_angstrom": 0.426, "dopants": {"Eu": {"effective_coordination_number": 5.5, "oxygen_bond_angstrom": 2.314, "share_of_its_oxygens_on_Si": 0.55, "share_of_its_oxygens_on_Hf": 0.32}, "Lu": {"effective_coordination_number": 4.49, "oxygen_bond_angstrom": 2.143, "share_of_its_oxygens_on_Si": 0.52, "share_of_its_oxygens_on_Hf": 0.35}}, "Si_O_Si_bridges": 38, "oxygens_on_one_Si": 19, "O_O_bonds": 0}, "structure_from_the_learned_potentials": {"cell_angstrom": [10.5, 10.5, 30.0], "elements": "Si O Si O O Si Si O Si O O O O Si O Si O O O O Si O Si O O Si Si Si O O O O Si O O Si O O O Si O O O Si O Si O O O O O O O Si Si O O O O O O O Si Si Si O Si O O Si O O O Hf O O O Hf Hf O Hf O O O O O O O O O O Hf O O O Hf O O O Hf O O O O O Hf O O O Hf O Hf O Hf Hf O Hf O O O O O Hf Hf O Hf Hf O O O Hf O Hf Hf O O Hf O O O Hf O Hf Hf O O O Lu O O O Lu Lu Eu Eu O Lu Eu O O Eu O Lu Eu Eu O O O O O O O O Lu", "tags": "000011000110111111111010000111101010110101001101010011001110000000001100122111212212122122211111112122112221221221221211122211112212211221222111111111111111111111111111111111", "positions_angstrom": [[4.75, 7.036, 8.408], [2.42, 5.132, 5.662], [0.911, 1.338, 5.927], [9.968, 1.146, 5.158], [6.704, 9.951, 13.463], [7.976, 6.363, 8.765], [4.015, 5.354, 6.04], [6.361, 6.863, 8.618], [9.177, 10.267, 5.591], [9.414, 7.348, 8.728], [4.698, 0.535, 11.754], [8.077, 5.046, 7.761], [3.947, 3.53, 12.667], [3.833, 0.915, 10.473], [0.255, 4.445, 10.122], [1.719, 9.451, 11.288], [6.07, 5.575, 14.198], [8.664, 4.405, 12.133], [4.542, 0.526, 9.052], [1.075, 8.742, 9.843], [1.637, 4.739, 9.237], [4.184, 5.686, 7.649], [4.171, 7.571, 11.472], [8.884, 2.545, 7.873], [4.571, 6.675, 5.252], [6.017, 2.934, 6.015], [1.333, 4.062, 6.256], [7.008, 8.953, 12.293], [2.978, 8.592, 11.828], [4.111, 6.306, 12.442], [5.475, 4.486, 10.759], [9.097, 10.41, 7.231], [4.028, 3.866, 11.047], [2.568, 8.235, 5.271], [3.667, 2.495, 10.283], [8.727, 3.839, 6.9], [2.313, 0.284, 10.608], [7.0, 1.243, 9.531], [7.56, 3.459, 5.81], [10.225, 4.712, 11.688], [10.188, 4.301, 6.262], [8.092, 7.779, 12.707], [1.618, 2.688, 5.421], [0.97, 7.788, 8.624], [1.544, 6.327, 8.775], [8.118, 0.708, 10.557], [4.386, 8.223, 7.348], [8.216, 1.497, 11.908], [6.209, 0.022, 7.267], [9.521, 0.706, 9.667], [0.701, 8.116, 7.089], [10.209, 9.089, 5.071], [2.816, 4.75, 10.33], [1.209, 2.574, 13.765], [6.171, 10.5, 5.637], [0.667, 1.459, 7.527], [7.807, 9.606, 10.958], [8.046, 6.215, 10.367], [4.081, 7.337, 9.847], [5.818, 1.536, 5.176], [7.659, 10.104, 5.061], [1.819, 3.884, 7.777], [4.148, 8.184, 5.725], [5.887, 1.155, 8.376], [1.2, 8.951, 5.785], [4.926, 4.071, 5.622], [9.696, 1.158, 8.117], [5.078, 9.391, 5.136], [2.135, 1.358, 13.36], [7.213, 5.157, 15.31], [1.77, 10.483, 5.797], [5.759, 2.565, 7.586], [1.307, 6.722, 15.031], [4.267, 2.532, 24.515], [0.267, 9.536, 22.926], [7.448, 7.805, 21.398], [2.011, 4.231, 21.315], [3.264, 9.706, 20.802], [6.933, 7.782, 23.412], [7.751, 6.522, 18.804], [4.27, 6.031, 24.514], [3.124, 0.783, 24.937], [4.53, 2.773, 15.607], [5.566, 7.781, 24.884], [2.274, 2.51, 19.302], [0.269, 6.034, 22.926], [5.517, 9.535, 22.928], [7.857, 1.049, 15.961], [0.314, 4.282, 24.881], [8.043, 2.532, 23.123], [8.045, 6.033, 23.121], [1.055, 4.29, 19.449], [7.542, 9.644, 19.24], [5.036, 6.789, 19.917], [2.448, 7.798, 21.272], [3.753, 5.9, 20.932], [8.53, 6.08, 15.223], [4.526, 0.949, 20.775], [8.373, 4.282, 24.934], [1.017, 7.564, 19.662], [5.514, 2.534, 22.928], [3.125, 7.783, 24.936], [4.481, 9.495, 19.238], [10.082, 2.861, 19.542], [0.264, 2.531, 22.924], [9.519, 2.531, 24.511], [3.123, 4.283, 24.939], [3.613, 5.169, 16.38], [5.565, 4.281, 24.884], [9.522, 9.531, 24.515], [4.542, 4.103, 20.608], [9.518, 6.031, 24.511], [0.317, 0.783, 24.883], [2.736, 3.108, 16.541], [1.682, 4.283, 23.41], [2.795, 9.533, 23.124], [3.406, 2.589, 21.019], [5.518, 6.032, 22.927], [2.173, 1.21, 16.842], [10.325, 5.774, 20.097], [1.999, 0.8, 21.288], [8.376, 0.784, 24.939], [4.269, 9.533, 24.513], [6.932, 0.782, 23.413], [10.496, 6.248, 12.136], [0.691, 0.952, 19.449], [8.492, 9.561, 20.987], [7.2, 0.766, 21.289], [2.792, 2.533, 23.126], [2.796, 6.031, 23.124], [8.374, 6.188, 20.572], [5.565, 0.784, 24.886], [1.682, 0.782, 23.409], [2.049, 6.438, 16.777], [7.154, 2.212, 19.064], [8.044, 9.533, 23.13], [1.684, 7.782, 23.41], [3.425, 7.85, 17.118], [8.375, 7.78, 24.938], [0.316, 7.784, 24.882], [6.931, 4.282, 23.41], [7.783, 4.306, 21.155], [5.998, 0.419, 19.407], [8.362, 2.439, 20.608], [1.341, 4.394, 17.458], [9.687, 8.222, 20.109], [1.773, 9.575, 19.422], [3.607, 10.034, 17.138], [6.51, 4.975, 16.777], [10.402, 1.991, 14.573], [2.019, 3.611, 14.748], [6.592, 9.868, 15.544], [8.731, 2.722, 13.439], [6.677, 5.705, 11.98], [9.507, 7.898, 10.967], [2.385, 5.991, 19.332], [3.942, 5.03, 14.178], [4.23, 1.276, 13.702], [10.114, 0.13, 18.042], [0.414, 9.242, 12.179], [8.726, 8.25, 17.756], [9.707, 0.699, 20.778], [9.885, 0.467, 16.021], [5.487, 6.745, 17.809], [6.517, 2.642, 16.798], [6.679, 8.27, 16.877], [9.336, 8.988, 15.604], [5.741, 8.074, 11.705], [0.433, 3.504, 12.622], [4.527, 10.235, 15.256], [7.54, 3.579, 14.94], [0.477, 7.41, 17.78], [5.402, 0.824, 17.565], [9.919, 7.334, 14.295]]}, "structure_after_r2SCAN": {"cell_angstrom": [10.5, 10.5, 30.0], "elements": "Si O Si O O Si Si O Si O O O O Si O Si O O O O Si O Si O O Si Si Si O O O O Si O O Si O O O Si O O O Si O Si O O O O O O O Si Si O O O O O O O Si Si Si O Si O O Si O O O Hf O O O Hf Hf O Hf O O O O O O O O O O Hf O O O Hf O O O Hf O O O O O Hf O O O Hf O Hf O Hf Hf O Hf O O O O O Hf Hf O Hf Hf O O O Hf O Hf Hf O O Hf O O O Hf O Hf Hf O O O Lu O O O Lu Lu Eu Eu O Lu Eu O O Eu O Lu Eu Eu O O O O O O O O Lu", "tags": "000011000110111111111010000111101010110101001101010011001110000000001100122111212212122122211111112122112221221221221211122211112212211221222111111111111111111111111111111111", "positions_angstrom": [[4.75, 7.036, 8.408], [2.42, 5.132, 5.662], [0.911, 1.338, 5.927], [9.968, 1.146, 5.158], [6.587, 10.01, 13.432], [7.977, 6.373, 8.729], [4.015, 5.354, 6.04], [6.361, 6.863, 8.618], [9.177, 10.267, 5.591], [9.392, 7.372, 8.648], [4.716, 0.482, 11.626], [8.077, 5.046, 7.761], [4.191, 3.602, 12.596], [3.806, 0.912, 10.396], [0.242, 4.482, 10.065], [1.725, 9.468, 11.277], [6.124, 5.758, 14.194], [8.701, 4.39, 12.068], [4.498, 0.551, 8.97], [1.082, 8.742, 9.842], [1.644, 4.75, 9.218], [4.184, 5.686, 7.649], [4.169, 7.586, 11.449], [8.884, 2.545, 7.873], [4.571, 6.675, 5.252], [6.017, 2.934, 6.015], [1.333, 4.062, 6.256], [6.95, 8.998, 12.289], [2.985, 8.612, 11.813], [4.127, 6.308, 12.405], [5.48, 4.538, 10.525], [9.097, 10.41, 7.231], [4.08, 3.897, 10.958], [2.568, 8.235, 5.271], [3.657, 2.502, 10.276], [8.727, 3.839, 6.9], [2.291, 0.286, 10.545], [6.971, 1.285, 9.546], [7.56, 3.459, 5.81], [10.233, 4.777, 11.623], [10.188, 4.301, 6.262], [8.073, 7.859, 12.692], [1.618, 2.688, 5.421], [0.97, 7.788, 8.624], [1.556, 6.336, 8.764], [8.095, 0.752, 10.558], [4.386, 8.223, 7.348], [8.242, 1.548, 11.902], [6.209, 0.022, 7.267], [9.495, 0.688, 9.664], [0.701, 8.116, 7.089], [10.209, 9.089, 5.071], [2.807, 4.753, 10.329], [1.314, 2.684, 13.652], [6.171, 10.5, 5.637], [0.667, 1.459, 7.527], [7.739, 9.674, 10.96], [8.084, 6.23, 10.328], [4.062, 7.343, 9.831], [5.818, 1.536, 5.176], [7.659, 10.104, 5.061], [1.819, 3.884, 7.777], [4.148, 8.184, 5.725], [5.887, 1.155, 8.376], [1.2, 8.951, 5.785], [4.926, 4.071, 5.622], [9.696, 1.158, 8.117], [5.078, 9.391, 5.136], [2.204, 1.485, 13.128], [7.324, 5.345, 15.24], [1.77, 10.483, 5.797], [5.759, 2.565, 7.586], [1.377, 6.796, 14.836], [4.196, 2.687, 24.24], [0.196, 9.69, 22.652], [7.44, 7.96, 21.161], [1.964, 4.356, 21.072], [3.255, 9.867, 20.559], [6.862, 7.936, 23.137], [7.733, 6.616, 18.68], [4.199, 6.185, 24.239], [3.053, 0.937, 24.662], [4.599, 2.88, 15.584], [5.495, 7.935, 24.609], [2.317, 2.695, 19.005], [0.198, 6.189, 22.651], [5.447, 9.689, 22.653], [7.96, 1.172, 15.604], [0.243, 4.436, 24.606], [7.972, 2.686, 22.848], [7.975, 6.187, 22.846], [1.035, 4.44, 19.211], [7.568, 9.752, 19.014], [4.985, 7.002, 19.763], [2.404, 7.965, 21.035], [3.718, 6.065, 20.716], [8.644, 6.274, 15.221], [4.5, 1.123, 20.488], [8.303, 4.437, 24.659], [1.028, 7.706, 19.422], [5.444, 2.688, 22.653], [3.055, 7.938, 24.661], [4.502, 9.631, 19.044], [10.102, 2.995, 19.342], [0.193, 2.686, 22.649], [9.448, 2.686, 24.236], [3.052, 4.437, 24.664], [3.689, 5.298, 16.311], [5.494, 4.436, 24.609], [9.451, 9.686, 24.24], [4.497, 4.274, 20.375], [9.447, 6.186, 24.236], [0.246, 0.938, 24.608], [2.809, 3.191, 16.5], [1.611, 4.437, 23.136], [2.725, 9.688, 22.849], [3.383, 2.746, 20.766], [5.447, 6.186, 22.652], [2.176, 1.298, 16.7], [10.332, 5.916, 19.838], [1.979, 0.974, 21.027], [8.305, 0.939, 24.664], [4.198, 9.687, 24.238], [6.861, 0.937, 23.138], [10.465, 6.322, 12.063], [0.688, 1.098, 19.188], [8.504, 9.688, 20.751], [7.193, 0.889, 21.054], [2.722, 2.688, 22.851], [2.725, 6.186, 22.849], [8.412, 6.328, 20.408], [5.495, 0.938, 24.611], [1.611, 0.936, 23.134], [2.07, 6.52, 16.591], [7.182, 2.316, 18.886], [7.973, 9.687, 22.855], [1.613, 7.937, 23.135], [3.374, 7.984, 16.973], [8.304, 7.934, 24.663], [0.245, 7.938, 24.607], [6.86, 4.437, 23.135], [7.813, 4.435, 20.944], [6.034, 0.518, 19.19], [8.388, 2.562, 20.412], [1.352, 4.526, 17.238], [9.719, 8.339, 19.939], [1.797, 9.734, 19.165], [3.581, 10.118, 17.015], [6.637, 5.08, 16.7], [10.53, 2.086, 14.471], [2.176, 3.658, 14.654], [6.497, 10.035, 15.503], [8.815, 2.751, 13.415], [6.684, 5.646, 11.914], [9.463, 8.015, 10.87], [2.377, 6.125, 19.112], [4.046, 5.063, 14.132], [4.312, 1.307, 13.584], [10.104, 0.264, 17.823], [0.437, 9.264, 12.201], [8.753, 8.273, 17.504], [9.707, 0.824, 20.517], [9.954, 0.513, 15.789], [5.423, 6.824, 17.602], [6.661, 2.769, 16.632], [6.68, 8.336, 16.638], [9.492, 9.049, 15.414], [5.736, 8.084, 11.654], [0.52, 3.645, 12.568], [4.43, 10.235, 15.148], [7.675, 3.795, 14.792], [0.513, 7.507, 17.561], [5.568, 0.794, 17.293], [9.999, 7.435, 14.104]]}, "run_times": ["melt and quench of 2 cells with the learned potential PET-MAD, 64 runs (174 atoms): 2,977 to 5,186 s each on 4 vCPUs (AMD EPYC, Intel Xeon).", "r²SCAN relaxation in VASP, 128 runs (174 atoms): 2,202 to 7,858 s each on 16 vCPUs (AMD EPYC, Intel Xeon).", "HSE06 single point in VASP, 4 runs (174 atoms): 1,638 to 2,605 s each on 16 vCPUs (AMD EPYC, Intel Xeon)."]}